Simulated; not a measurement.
{"formula": "NaLiLa2Ti4O12", "space_group": "P1", "property": "refractive index and optical absorption", "method": {"name": "r²SCAN by independent particles, moved to HSE06's gap, without excitons, local fields, phonons or spin–orbit coupling", "program": "dft", "known_error": "In our tests on 54 crystals with direct gaps over 1.2 eV, it missed the refractive index measured below the gap by 3% on average, while Abbe numbers were about a quarter too high, and absorption near the edge was often only half the measured."}, "notes": ["r²SCAN misplaces the f levels of La, so the transitions from or to them are unreliable.", "The onsets share the error of HSE06's gap. In our tests on 25 oxides of early transition metals to which it gave 2 to 4 eV, HSE06 missed the measured gap, mostly an edge of absorption, by 0.4 eV on average, and was usually too wide.", "Coordinates of k are in the reciprocal axes of the conventional cell.", "The remaining notes are on the crystal's structure and ground state.", "The gap in r²SCAN is typically 20 to 30% too narrow, by our tests."], "caution": "The crystal's structure or ground state is in some doubt; see the notes after the results.", "values": {"refractive_index_at_long_wavelengths": 2.2, "electronic_permittivity": 4.86, "refractive_index_at_589_nm": 2.28, "refractive_index_at_589_nm_by_polarisation": {"at 48° from b": 2.24, "at 27° from c": 2.28, "at 45° from b": 2.32}, "birefringence_at_long_wavelengths": 0.065, "birefringence_at_589_nm": 0.078, "abbe_number": 23, "onset_of_direct_absorption_at_1_per_μm_eV": 4.17, "onset_above_band_gap_eV": 0.32, "onset_of_direct_absorption_at_10_per_μm_eV": 4.5, "direct_absorption_at_589_nm_per_μm": 0, "efficiency_of_an_ideal_solar_cell_0.5_μm_thick_by_direct_absorption_percent": 0.0}, "structure": {"cell": {"a": 5.407, "b": 5.407, "c": 7.918, "alpha": 89.48, "beta": 89.55, "gamma": 89.34}, "sites": [["Na", "1a", 0.003, -0.0038, 0.0017], ["Li", "1a", 0.0602, 0.0585, 0.5611], ["La", "1a", 0.5048, 0.4958, 0.9836], ["La", "1a", 0.525, 0.5155, 0.4784], ["Ti", "1a", 0.0125, 0.5193, 0.7358], ["Ti", "1a", 0.0154, 0.4965, 0.2398], ["Ti", "1a", 0.505, 0.0065, 0.2397], ["Ti", "1a", 0.5221, 0.0063, 0.7367], ["O", "1a", 0.0478, 0.441, 0.4681], ["O", "1a", 0.2398, 0.2277, 0.7563], ["O", "1a", 0.2462, 0.236, 0.1706], ["O", "1a", 0.2871, 0.7165, 0.2179], ["O", "1a", 0.3167, 0.7111, 0.72], ["O", "1a", 0.4517, 0.0372, 0.4681], ["O", "1a", 0.5605, 0.9662, 0.9641], ["O", "1a", 0.7244, 0.3042, 0.7196], ["O", "1a", 0.7274, 0.2762, 0.2174], ["O", "1a", 0.7644, 0.7537, 0.2567], ["O", "1a", 0.8064, 0.795, 0.666], ["O", "1a", 0.9771, 0.5516, 0.9639]], "relaxed_in": "r²SCAN", "starting_structure": "a calculated one from the Alexandria database"}, "ground_state": {"method": "r²SCAN", "program": "dft", "energy_above_hull_meV_per_atom": 31, "magnetic_order": "none"}, "notes_on_the_results": {"notes": ["Every transition is moved up by 1.16 eV, which makes the least direct gap 3.85 eV, as in HSE06. That is also its band gap.", "The transition across r²SCAN's least direct gap, at the zone-boundary point k = (0, 0, 0.5), is forbidden or nearly so: its Kane energy 2|p|²/m is under 0.01 eV. The first transition at that point whose mean Kane energy is 1 eV or more lies 0.59 eV higher.", "Direct absorption that is under 1 per μm, but can still matter in a thick piece, begins at the least direct gap of 3.85 eV.", "Some polarisation reaches 1 per μm at 4.14 eV, and at 4.50 eV all of them do, a spread of 0.36 eV. The first polarisation lies at 44° from a and the last along c, 89° apart.", "Up to 11 eV, the mean ε₂, smoothed by 0.1 eV, has peaks of 8.0 at 6.0 eV and 5.4 at 9.5 eV.", "The remaining notes are on the crystal's structure and ground state.", "The crystal's structure is within 0.1 Å of space group Cm.", "Learned potentials relaxed some other structures of this formula and put them higher, and DFT didn't calculate them, so one may still be lower."]}, "run_times": {"this_property": ["HSE06 single point with band energies (20 atoms, 54 k-points, bands at 5 k-points): 70 s on 16 vCPUs (Intel Xeon).", "r²SCAN single point with independent-particle optics (20 atoms, 72 k-points, 175 bands, k·p interpolation between the k-points): 78 s on 16 vCPUs (Intel Xeon).", "r²SCAN single point with independent-particle optics (20 atoms, 72 k-points, 1 k-point for the optics, 74 empty bands): 24 s on 16 vCPUs (Intel Xeon).", "Together these used 46 vCPU-minutes."]}}